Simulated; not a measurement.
{"formula": "Na3NiPd3O8", "space_group": "C2/m", "property": "refractive index and optical absorption", "method": {"name": "r²SCAN+U by independent particles, moved to HSE06's gap, without excitons, local fields, phonons or spin–orbit coupling", "program": "dft", "known_error": "We have no test on magnets, and in our tests on 54 other crystals with direct gaps over 1.2 eV, it missed the refractive index measured below the gap by 3% on average."}, "notes": ["The onsets share the error of HSE06's gap. In our tests on 44 magnetic insulators of 3d metals, HSE06 missed the measured gap, mostly an edge of absorption, by 0.7 eV on average, and was usually too wide.", "The remaining notes are on the crystal's structure and ground state.", "r²SCAN+U can choose the wrong magnetic order, or give one to a crystal that really has none."], "caution": "Some of these results are doubtful; see the notes after them.", "structure": {"cell": {"a": 10.783, "b": 6.048, "c": 6.322, "beta": 122.88}, "sites": [["Na", "2a", 0, 0, 0], ["Na", "4e", 0.25, 0.25, 0], ["Ni", "2c", 0, 0, 0.5], ["Pd", "2d", 0, 0.5, 0.5], ["Pd", "4f", 0.25, 0.25, 0.5], ["O", "4i", 0.2315, 0, 0.695], ["O", "4i", 0.247, 0, 0.2852], ["O", "8j", 0.0264, 0.2531, 0.3111]], "relaxed_in": "r²SCAN+U (U = 2.4 eV on Ni)", "starting_structure": "a calculated one from the Alexandria database"}, "values": {"refractive_index_at_long_wavelengths": 2.46, "electronic_permittivity": 6.03, "refractive_index_at_589_nm": 2.81, "refractive_index_at_589_nm_by_polarisation": {"nearly perpendicular to the ab plane": 2.35, "along b": 2.83, "at 6° from a": 3.18}, "birefringence_at_long_wavelengths": 0.482, "birefringence_at_589_nm": 0.838, "abbe_number": null, "onset_of_direct_absorption_at_1_per_μm_eV": 2.12, "onset_above_band_gap_eV": 0.31, "onset_of_direct_absorption_at_10_per_μm_eV": 2.52, "direct_absorption_at_589_nm_per_μm": 0.66, "efficiency_of_an_ideal_solar_cell_0.5_μm_thick_by_direct_absorption_percent": 16.9}, "ground_state": {"method": "r²SCAN+U", "program": "dft", "energy_above_hull_meV_per_atom": 66, "magnetic_order": "antiferromagnetic"}, "notes_on_the_results": {"notes": ["Every transition is moved up by 1.09 eV, which makes the least direct gap 1.81 eV, as in HSE06. That is also its band gap.", "The transition across r²SCAN+U's least direct gap is forbidden or nearly so: its Kane energy 2|p|²/m is under 0.01 eV. No transition at that point up to 3.0 eV higher has a mean Kane energy of 1 eV.", "Direct absorption that is under 1 per μm, but can still matter in a thick piece, begins at the least direct gap of 1.81 eV.", "Some polarisation reaches 1 per μm at 2.10 eV, and at 2.25 eV all of them do, a spread of 0.15 eV. The first polarisation lies at 18° from a and the last nearly perpendicular to the ab plane, 81° apart.", "Up to 9 eV, the mean ε₂, smoothed by 0.1 eV, has peaks of 1.9 at 2.6 eV and 8.2 at 4.7 eV.", "Light of 589 nm lies above the direct gap, so the index there is the real part of a complex one, which we haven't tested and which can change fast with the wavelength. The mean index rises by 0.1847 from 656 to 486 nm, for an Abbe number of 9.8, which doesn't count, since the crystal absorbs at or near those wavelengths.", "Sunlight (AM1.5G) offers 19.3 mA/cm² above the band gap of 1.81 eV, of which a film 500 nm thick on a mirror, with no reflection at its front, absorbs 12.2. With only the radiative loss of a perfect absorber with that gap, a film's efficiency would be 16.9%. That is as uncertain as the absorption near the edge.", "The shift exceeds the gap that it corrects, so the strength of the absorption near the edge is uncertain. Where that absorption is strong, the index is uncertain too, even at long wavelengths. In a magnet one shift for all transitions is crude, and those within an ion's own shell, which colour many such crystals, are missing.", "HSE06 can hold up moments and open a false gap in a compound of a 4d or 5d metal that is really a metal, as many ruthenates and molybdates are.", "The remaining notes are on the crystal's structure and ground state.", "The crystal has moments on Pd, which has no U, and in our tests on such compounds the gap in r²SCAN+U was typically a third of HSE06's."]}, "run_times": {"this_property": ["HSE06 single point with band energies (30 atoms, 24 k-points, bands at 5 k-points, spin-polarised): 3.7 min on 16 vCPUs (Intel Xeon).", "r²SCAN+U single point with independent-particle optics (30 atoms, 108 k-points, 267 bands, k·p interpolation between the k-points, spin-polarised): 4.4 min on 16 vCPUs (Intel Xeon).", "r²SCAN+U single point with independent-particle optics (30 atoms, 108 k-points, 1 k-point for the optics, 78 empty bands, spin-polarised): 2.2 min on 16 vCPUs (Intel Xeon).", "Together these used 2.8 vCPU-hours."]}}